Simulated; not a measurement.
{"formula": "In2O3", "space_group": "Pbcn", "property": "quasiparticle band gap", "method": {"name": "G₀W₀ from r²SCAN, without phonons or spin–orbit coupling, but for the values that name the coupling", "program": "dft", "known_error": "In our tests on 25 oxides such as SnO₂, CaO and LaAlO₃, G₀W₀ from r²SCAN missed 12 measured band gaps by 0.4 eV on average, either way, and lay 0.3 above 13 edges of absorption."}, "notes": ["For the gap with spin–orbit coupling, each band edge is moved as the coupling moves it in r²SCAN.", "Excitons absorb light below this gap: by some tens of meV in a covalent semiconductor, by up to several tenths of an eV in an oxide, and by 1 to 4 eV where molecular ions or separate groups, such as NO₂⁻ or VO₄³⁻, hold them.", "The DFT code gives the quasiparticle levels, and our own scripts extrapolate them in plane waves and k-points and interpolate them onto a denser mesh of k-points.", "Coordinates of k are in the reciprocal axes of the conventional cell."], "caution": "Some of these results are doubtful; see the notes after them.", "structure": {"cell": {"a": 7.974, "b": 5.516, "c": 5.611}, "sites": [["In", "8d", 0.1146, 0.2475, 0.0288], ["O", "4c", 0, 0.9573, 0.25], ["O", "8d", 0.1508, 0.3903, 0.3955]], "relaxed_in": "r²SCAN", "starting_structure": "a calculated one from the Materials Project"}, "values": {"band_gap_eV": 2.68, "gap_type": "direct, or nearly so", "valence_top_at": "Γ", "conduction_bottom_at": "Γ", "least_direct_gap_eV": 2.68, "numerical_error_eV": 0.08, "quasiparticle_weight_at_valence_top": 0.76, "quasiparticle_weight_at_conduction_bottom": 0.83, "gap_between_the_same_states_in_r²SCAN_eV": 1.6, "gap_between_the_same_states_with_bare_exchange_eV": 10.0, "band_gap_with_spin_orbit_eV": 2.68, "least_direct_gap_with_spin_orbit_eV": 2.68}, "measured": ["Measured on In2O3 (Ia-3): band gap 2.61 eV (indirect).", "Measured on In2O3 (Ia-3): band gap 2.7 eV.", "Measured on In2O3 (Ia-3): band gap 2.7 eV (300 K, indirect).", "Measured on In2O3 (Ia-3): band gap 2.8 eV (indirect).", "Measured on In2O3 (cubic, Ia-3): band gap 2.8 eV.", "Measured on In2O3 (Ia-3): optical gap 3.7 eV."], "ground_state": {"method": "r²SCAN", "program": "dft", "energy_above_hull_meV_per_atom": 39, "band_gap_eV": 1.58, "magnetic_order": "none"}, "notes_on_the_results": {"notes": ["Other k-points, in another valley or along a flat band, lie so near an edge in energy that whether the gap is direct is too close to tell. Taken at face value, the valence band is about as high at the zone-boundary point k = (0, 0, 0.5) as at Γ.", "On 64 k-points, with the screening and the empty bands cut off at 100 eV, G₀W₀'s gap is an unconverged 2.25 eV. Extrapolating the mesh, from 32 and 64 points, changes that by 0.00 eV. Extrapolating the basis, by runs with harder PAW files and cutoffs of up to 260 eV on a coarser mesh, and by a remainder that is fitted to higher cutoffs in small cells, changes it by +0.43 eV. The numerical error is about ±0.08 eV, mostly from the basis.", "Spin–orbit coupling changes r²SCAN's gap by under 0.02 eV.", "The remaining notes are on the crystal's structure and ground state.", "The crystal lies 39 meV per atom above another structure of this formula, a measured one (COD 2310009) in space group Ia-3."]}, "run_times": {"this_property": ["G₀W₀@r²SCAN quasiparticle energies with their ground state, 4 runs (20 atoms): from 13 s (2 k-points, 648 bands, 100 eV screening cutoff) to 40 s (2 k-points, 1,308 bands, 165 eV screening cutoff) on 4 vCPUs (AMD EPYC), summing to 99 s.", "G₀W₀@r²SCAN quasiparticle energies with their ground state, 2 runs (20 atoms): 38 s (32 k-points, 648 bands, 100 eV screening cutoff) and 39 s (2 k-points, 2,469 bands, 260 eV screening cutoff) on 16 vCPUs (AMD EPYC).", "G₀W₀@r²SCAN quasiparticle energies with their ground state (20 atoms, 64 k-points, 648 bands, 100 eV screening cutoff): 38 s on 60 vCPUs (AMD EPYC).", "r²SCAN single point with band energies, 2 runs (20 atoms, 36 k-points): 8 s (bands at 2 k-points) and 10 s (bands at 17 k-points) on 4 vCPUs (AMD EPYC).", "r²SCAN+SOC single point with band energies (20 atoms, 36 k-points, with a search for the band edges over many further k-points): 12 s on 16 vCPUs (AMD EPYC).", "Together these used 70 vCPU-minutes."]}}